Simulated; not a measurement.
{"material": "PbZrO₃/Ba₀.₅Sr₀.₅Zr₀.₇₅Sn₀.₂₅O₃ on BaSnO₃(001)", "family": "junctions of perovskite oxides", "design": {"substrate": "BaSnO3", "face": "001", "first": "PbZrO3", "second": "Ba0.5Sr0.5Zr0.75Sn0.25O3"}, "junction": "PbZrO₃/Ba₀.₅Sr₀.₅Zr₀.₇₅Sn₀.₂₅O₃ on BaSnO₃(001)", "structure": "perovskite", "substrate": "BaSnO₃", "face": "(001)", "method": {"program": "dft", "version": "0.2.0 for most permittivities and relaxations of superlattices", "settings": "PAW at 520 eV. Each layer is relaxed in r²SCAN as a strained bulk crystal. Its band edges are those of a dielectric-dependent hybrid, which is PBE0 with its share of exact exchange set once to the inverse of the layer's electronic permittivity in r²SCAN. r²SCAN adds the shifts from a finer k-mesh and from spin–orbit coupling. The potentials at the atoms of an r²SCAN superlattice line up the two layers, whose middles are held while the interfaces relax, and the barriers are the mean of its two interfaces'."}, "check_against_measurements": {"summary": "The barrier for holes was compared with five measured junctions (Schafranek et al., 2011; Treske et al., 2015; Baniecki et al., 2017; Kim et al., 2019; Hoffmann et al., 2026), which are too few for a verdict. Two of the five are photoemission values that their authors think 0.3 and 0.4 eV too small, and two more junctions were left out since laboratories disagree. Its mean error was 0.58 eV in a value, more than the measured values' mean size of 0.34 eV, and 0.43 eV in a change between two junctions, which beats predicting no change (0.73 eV) only through one of the five. Two barriers calculated as 1.1 eV were measured as 0.16 and 0.30 eV, and one calculated as −0.54 eV as 0.15 eV. HSE06, which hadn't been chosen beforehand, did better on the same five, with 0.37 eV in a value and 0.16 eV in a change. The barrier for electrons did worse than predicting no change, with a mean error of 1.2 eV on six junctions, whose values were derived from valence offsets and gaps, or from tunnelling fits that their authors call underestimates (Kim et al., 2017 and 2019; Cho et al., 2021). Alloys and the gaps are unchecked.", "properties": {"barrier for holes": {"bar": "missed, with too few cases, an error in a change of 0.43 eV, against a bar of 0.35 and 0.73 for predicting no change, and an error in a value of 0.58 eV, against a bar of 0.17", "least_change_taken_as_resolved": "0.75 eV"}}, "failed": {"barrier for electrons": "an error in a change of 0.83 eV, against a bar of 0.13 and 0.27 for predicting no change"}}, "warnings": "An alloy is one small ordered cell, the interfaces are undoped, and the atoms don't vibrate. Whether a layer could be grown, or would relax its strain, separate or take another structure, is untested. Each bulk layer keeps a centre of inversion, so a ferroelectric is calculated unpolarised. The superlattice's free planes can polarise. In five junctions with a titanate, barring their moves in the plane changed the r²SCAN line-up by up to 0.05 eV. Relaxed in the DFT code's r²SCAN, eleven alloys' lattice constants lay from 0.1% below to 0.8% above the interpolated ones, so an alloy's strains can be out by that much. Two B cations in equal amounts are in rock-salt order, whose gap may be far from a random alloy's. The layers share an AO plane at one interface and a BO₂ plane at the other, and the barriers are the mean of the two. Those planes leave no charge even where the cations' valences differ, so any electron gas is left out.", "definitions": "The barrier for electrons is the second layer's conduction edge less the first's, and that for holes is the first's valence edge less the second's. Of the four methods, the last is the result, and the only one that the check against measurements speaks of. The substrate only sets the lattice in the plane. Strain is positive under tension, against a lattice that in an alloy is interpolated linearly between calculated ones.", "barriers_from_the_first_layer_into_the_second_eV": {"r²SCAN": {"electrons": 0.552, "holes": 0.632}, "HSE06": {"electrons": 0.687, "holes": 0.936}, "dielectric-dependent hybrid": {"electrons": 0.884, "holes": 1.235}, "that hybrid with spin–orbit coupling": {"electrons": 1.218, "holes": 1.226}}, "calculated_alignment": "straddling (type I)", "layers": [{"material": "PbZrO₃", "is_an_ordered_model_of_an_alloy": false, "strains_along_the_cell_vectors_in_the_plane_percent": [-0.07, -0.07], "principal_strains_in_the_plane_percent": [-0.07, -0.07], "strain_along_the_growth_percent": -0.04, "mean_bonds_A": {"Zr–O": 2.107}, "mean_B_O_B_angles_degrees": {"in the plane": 157.2, "across the plane": 157.5}, "electronic_permittivity_r2scan": 5.93, "share_of_exact_exchange": 0.169, "orbitals_of_the_edges_r2scan": {"valence": {"O 2p": 0.764, "Pb 6s": 0.227, "Pb 6p": 0.005}, "conduction": {"O 2s": 0.128, "O 2p": 0.054, "Zr 4s": 0.01, "Zr 5s": 0.012, "Zr 4d": 0.199, "Pb 6p": 0.596}}, "gap_eV": {"r²SCAN": 3.143, "HSE06": 3.731, "dielectric-dependent hybrid": 3.851, "that hybrid with spin–orbit coupling": 3.521}, "structure_before_relaxing_A": {"symbols": ["O", "O", "O", "O", "O", "O", "O", "O", "O", "O", "O", "O", "Zr", "Zr", "Zr", "Zr", "Pb", "Pb", "Pb", "Pb"], "cell": [[5.842, 0.0, 0.0], [0.0, 5.842, 0.0], [0.0, 0.0, 8.270396]], "positions": [[1.31445, 1.60655, -0.206772], [4.23545, 1.31445, 0.206772], [1.60655, 4.52755, -0.206772], [4.52755, 4.23545, 0.206772], [0.292083, 0.0, 2.067599], [2.628917, 2.921, 2.067599], [1.31445, 1.60655, 4.34197], [4.23545, 1.31445, 3.928426], [1.60655, 4.52755, 4.34197], [4.52755, 4.23545, 3.928426], [-0.292083, 0.0, 6.202797], [3.213083, 2.921, 6.202797], [0.0, 0.0, 0.0], [2.921, 2.921, 0.0], [0.0, 0.0, 4.135198], [2.921, 2.921, 4.135198], [2.921, 0.0, 2.067599], [0.0, 2.921, 2.067599], [2.921, 0.0, 6.202797], [0.0, 2.921, 6.202797]]}, "structure_after_relaxing_A": {"symbols": ["O", "O", "O", "O", "O", "O", "O", "O", "O", "O", "O", "O", "Zr", "Zr", "Zr", "Zr", "Pb", "Pb", "Pb", "Pb"], "cell": [[5.842, 0.0, 0.0], [0.0, 5.842, 0.0], [0.0, 0.0, 8.26385]], "positions": [[1.262907, 1.655976, 7.954546], [4.183907, 1.265024, 0.309303], [1.658093, 4.576976, 7.954546], [4.579093, 4.186024, 0.309303], [0.408016, 0.047808, 2.065962], [2.512984, 2.968808, 2.065962], [1.262907, 1.655976, 4.441228], [4.183907, 1.265024, 3.822622], [1.658093, 4.576976, 4.441228], [4.579093, 4.186024, 3.822622], [5.433984, -0.047808, 6.197887], [3.329016, 2.873192, 6.197887], [0.0, -0.0, -0.0], [2.921, 2.921, -0.0], [0.0, -0.0, 4.131925], [2.921, 2.921, 4.131925], [2.961303, -0.076119, 2.065962], [-0.040303, 2.844881, 2.065962], [2.880697, 0.076119, 6.197887], [0.040303, 2.997119, 6.197887]]}}, {"material": "Ba₀.₅Sr₀.₅Zr₀.₇₅Sn₀.₂₅O₃", "is_an_ordered_model_of_an_alloy": true, "strains_along_the_cell_vectors_in_the_plane_percent": [-0.22, -0.22], "principal_strains_in_the_plane_percent": [-0.22, -0.22], "strain_along_the_growth_percent": 0.27, "mean_bonds_A": {"Zr–O": 2.094, "Sn–O": 2.067}, "mean_B_O_B_angles_degrees": {"in the plane": 166.8, "across the plane": 164.6}, "electronic_permittivity_r2scan": 4.26, "share_of_exact_exchange": 0.235, "orbitals_of_the_edges_r2scan": {"valence": {"O 2p": 0.998}, "conduction": {"O 2p": 0.011, "Zr 4d": 0.987}}, "gap_eV": {"r²SCAN": 4.327, "HSE06": 5.354, "dielectric-dependent hybrid": 5.97, "that hybrid with spin–orbit coupling": 5.966}, "structure_before_relaxing_A": {"symbols": ["O", "O", "O", "O", "O", "O", "O", "O", "O", "O", "O", "O", "Zr", "Zr", "Zr", "Sn", "Ba", "Sr", "Ba", "Sr"], "cell": [[5.842, 0.0, 0.0], [0.0, 5.842, 0.0], [0.0, 0.0, 8.292052]], "positions": [[1.31445, 1.60655, -0.207282], [4.23545, 1.31445, 0.207282], [1.60655, 4.52755, -0.207282], [4.52755, 4.23545, 0.207282], [0.292128, 0.0, 2.073013], [2.628872, 2.921, 2.073013], [1.31445, 1.60655, 4.353308], [4.23545, 1.31445, 3.938744], [1.60655, 4.52755, 4.353308], [4.52755, 4.23545, 3.938744], [-0.292128, 0.0, 6.219039], [3.213128, 2.921, 6.219039], [0.0, 0.0, 0.0], [2.921, 2.921, 0.0], [0.0, 0.0, 4.146026], [2.921, 2.921, 4.146026], [2.921, 0.0, 2.073013], [0.0, 2.921, 2.073013], [2.921, 0.0, 6.219039], [0.0, 2.921, 6.219039]]}, "structure_after_relaxing_A": {"symbols": ["O", "O", "O", "O", "O", "O", "O", "O", "O", "O", "O", "O", "Zr", "Zr", "Zr", "Sn", "Ba", "Sr", "Ba", "Sr"], "cell": [[5.842, 0.0, 0.0], [0.0, 5.842, 0.0], [0.012269, -0.014839, 8.303541]], "positions": [[1.262777, 1.657523, 8.03221], [4.194349, 1.274126, 0.018288], [1.65992, 4.553035, 8.285253], [4.591492, 4.169638, 0.271331], [0.170656, 0.219366, 2.078321], [2.6803, 2.775468, 2.090858], [1.427121, 1.512419, 4.416104], [4.377529, 1.461416, 4.131306], [1.47674, 4.365745, 4.172235], [4.427148, 4.314742, 3.887437], [5.683613, -0.234204, 6.22522], [3.173969, 3.051694, 6.212683], [0.0, 0.0, -0.0], [2.921, 2.921, -0.0], [0.006134, -0.007419, 4.15177], [2.927134, 2.913581, 4.15177], [2.945032, -0.032975, 2.093925], [0.034033, 2.867971, 2.116459], [2.909237, 0.018136, 6.209616], [-0.021764, 2.95919, 6.187082]]}}], "superlattice": {"thicknesses_A": {"Ba₀.₅Sr₀.₅Zr₀.₇₅Sn₀.₂₅O₃": 22.8, "PbZrO₃": 26.9}, "atoms_held": [1, 3, 6, 8, 11, 14, 17, 20, 23, 26, 29, 31, 34, 36, 39, 42, 45, 48, 51, 53, 56, 59, 63, 66, 70, 73, 76, 79, 82, 85, 89, 92, 95, 98, 102, 105, 108, 111, 115, 118], "structure_before_relaxing_A": {"symbols": ["O", "O", "O", "O", "O", "O", "O", "O", "O", "O", "O", "O", "O", "O", "O", "O", "O", "O", "O", "O", "O", "O", "O", "O", "O", "O", "O", "O", "O", "O", "O", "O", "O", "Zr", "Zr", "Zr", "Zr", "Zr", "Zr", "Zr", "Zr", "Sn", "Sn", "Sn", "Ba", "Ba", "Ba", "Sr", "Sr", "Sr", "Ba", "Ba", "Sr", "Sr", "Sr", "O", "O", "O", "O", "O", "O", "O", "O", "O", "O", "O", "O", "O", "O", "O", "O", "O", "O", "O", "O", "O", "O", "O", "O", "O", "O", "O", "O", "O", "O", "O", "O", "O", "O", "O", "O", "O", "O", "O", "Zr", "Zr", "Zr", "Zr", "Zr", "Zr", "Zr", "Zr", "Zr", "Zr", "Zr", "Zr", "Zr", "Pb", "Pb", "Pb", "Pb", "Pb", "Pb", "Pb", "Pb", "Pb", "Pb", "Pb", "Pb", "Pb"], "cell": [[5.842, 0.0, 0.0], [0.0, 5.842, 0.0], [0.03374, -0.040807, 49.69225]], "positions": [[1.284248, 1.631555, 49.420919], [1.262777, 1.657523, 8.03221], [1.275046, 1.642684, 16.335751], [4.206618, 1.259287, 8.321829], [4.218887, 1.244448, 16.62537], [1.681391, 4.527067, 49.673962], [1.65992, 4.553035, 8.285253], [1.672189, 4.538196, 16.588794], [4.603761, 4.154799, 8.574872], [4.61603, 4.13996, 16.878413], [0.170656, 0.219366, 2.078321], [0.182925, 0.204527, 10.381862], [0.195194, 0.189688, 18.685403], [2.6803, 2.775468, 2.090858], [2.692569, 2.760629, 10.394399], [2.704838, 2.74579, 18.69794], [1.427121, 1.512419, 4.416104], [1.43939, 1.49758, 12.719645], [1.451659, 1.482741, 21.023186], [4.377529, 1.461416, 4.131306], [4.389798, 1.446577, 12.434847], [4.402067, 1.431738, 20.738388], [1.47674, 4.365745, 4.172235], [1.489009, 4.350906, 12.475776], [1.501278, 4.336067, 20.779317], [4.427148, 4.314742, 3.887437], [4.439417, 4.299903, 12.190978], [4.451686, 4.285064, 20.494519], [5.683613, 5.607796, 6.22522], [5.695882, 5.592957, 14.528761], [3.173969, 3.051694, 6.212683], [3.186238, 3.036855, 14.516224], [3.198507, 3.022016, 22.819765], [0.0, -0.0, 0.0], [0.012269, 5.827161, 8.303541], [0.024538, 5.812322, 16.607082], [2.933269, 2.906161, 8.303541], [2.945538, 2.891322, 16.607082], [0.006134, 5.834581, 4.15177], [0.018403, 5.819742, 12.455311], [0.030672, 5.804903, 20.758852], [2.927134, 2.913581, 4.15177], [2.939403, 2.898742, 12.455311], [2.951672, 2.883903, 20.758852], [2.945032, 5.809025, 2.093925], [2.957301, 5.794186, 10.397466], [2.96957, 5.779347, 18.701007], [0.034033, 2.867971, 2.116459], [0.046302, 2.853132, 10.42], [0.058571, 2.838293, 18.723541], [2.909237, 0.018136, 6.209616], [2.921506, 0.003297, 14.513157], [5.820236, 2.95919, 6.187082], [5.832505, 2.944351, 14.490623], [5.844774, 2.929512, 22.794164], [1.296647, 1.615169, 24.591397], [1.296647, 1.615169, 32.855247], [1.296647, 1.615169, 41.119097], [4.217647, 1.224217, 25.210004], [4.217647, 1.224217, 33.473854], [4.217647, 1.224217, 41.737704], [4.183907, 1.265024, 0.309303], [1.691833, 4.536169, 24.591397], [1.691833, 4.536169, 32.855247], [1.691833, 4.536169, 41.119097], [4.612833, 4.145217, 25.210004], [4.612833, 4.145217, 33.473854], [4.612833, 4.145217, 41.737704], [4.579093, 4.186024, 0.309303], [0.441756, 0.007001, 26.966663], [0.441756, 0.007001, 35.230513], [0.441756, 0.007001, 43.494363], [2.546724, 2.928001, 26.966663], [2.546724, 2.928001, 35.230513], [2.546724, 2.928001, 43.494363], [1.296647, 1.615169, 29.341929], [1.296647, 1.615169, 37.605779], [1.296647, 1.615169, 45.869629], [4.217647, 1.224217, 28.723323], [4.217647, 1.224217, 36.987173], [4.217647, 1.224217, 45.251023], [1.691833, 4.536169, 29.341929], [1.691833, 4.536169, 37.605779], [1.691833, 4.536169, 45.869629], [4.612833, 4.145217, 28.723323], [4.612833, 4.145217, 36.987173], [4.612833, 4.145217, 45.251023], [5.467724, 5.753385, 22.834738], [5.467724, 5.753385, 31.098588], [5.467724, 5.753385, 39.362438], [5.467724, 5.753385, 47.626288], [3.362756, 2.832385, 31.098588], [3.362756, 2.832385, 39.362438], [3.362756, 2.832385, 47.626288], [0.03374, 5.801193, 24.900701], [0.03374, 5.801193, 33.164551], [0.03374, 5.801193, 41.428401], [2.95474, 2.880193, 24.900701], [2.95474, 2.880193, 33.164551], [2.95474, 2.880193, 41.428401], [2.921, 2.921, 0.0], [0.03374, 5.801193, 29.032626], [0.03374, 5.801193, 37.296476], [0.03374, 5.801193, 45.560326], [2.95474, 2.880193, 29.032626], [2.95474, 2.880193, 37.296476], [2.95474, 2.880193, 45.560326], [2.995043, 5.725074, 26.966663], [2.995043, 5.725074, 35.230513], [2.995043, 5.725074, 43.494363], [5.835437, 2.804074, 26.966663], [5.835437, 2.804074, 35.230513], [5.835437, 2.804074, 43.494363], [2.914437, 0.035312, 22.834738], [2.914437, 0.035312, 31.098588], [2.914437, 0.035312, 39.362438], [2.914437, 0.035312, 47.626288], [0.074043, 2.956312, 31.098588], [0.074043, 2.956312, 39.362438], [0.074043, 2.956312, 47.626288]]}, "structure_after_relaxing_A": {"symbols": ["O", "O", "O", "O", "O", "O", "O", "O", "O", "O", "O", "O", "O", "O", "O", "O", "O", "O", "O", "O", "O", "O", "O", "O", "O", "O", "O", "O", "O", "O", "O", "O", "O", "Zr", "Zr", "Zr", "Zr", "Zr", "Zr", "Zr", "Zr", "Sn", "Sn", "Sn", "Ba", "Ba", "Ba", "Sr", "Sr", "Sr", "Ba", "Ba", "Sr", "Sr", "Sr", "O", "O", "O", "O", "O", "O", "O", "O", "O", "O", "O", "O", "O", "O", "O", "O", "O", "O", "O", "O", "O", "O", "O", "O", "O", "O", "O", "O", "O", "O", "O", "O", "O", "O", "O", "O", "O", "O", "O", "Zr", "Zr", "Zr", "Zr", "Zr", "Zr", "Zr", "Zr", "Zr", "Zr", "Zr", "Zr", "Zr", "Pb", "Pb", "Pb", "Pb", "Pb", "Pb", "Pb", "Pb", "Pb", "Pb", "Pb", "Pb", "Pb"], "cell": [[5.842, 0.0, 0.0], [0.0, 5.842, 0.0], [0.03374, -0.040807, 49.69225]], "positions": [[1.301638, 1.632438, 49.508557], [1.262777, 1.657523, 8.03221], [1.2773, 1.642785, 16.333816], [4.206618, 1.259287, 8.321829], [4.234614, 1.263757, 16.665025], [1.705092, 4.552314, 49.572235], [1.65992, 4.553035, 8.285253], [1.672967, 4.541915, 16.559987], [4.603761, 4.154799, 8.574872], [4.607491, 4.150961, 16.873742], [0.220105, 0.160519, 2.083706], [0.182925, 0.204527, 10.381862], [0.241009, 0.147095, 18.691018], [2.625717, 2.836528, 2.108704], [2.692569, 2.760629, 10.394399], [2.657494, 2.798733, 18.700728], [1.422657, 1.504916, 4.41527], [1.43939, 1.49758, 12.719645], [1.430156, 1.535357, 21.021691], [4.375912, 1.461436, 4.085618], [4.389798, 1.446577, 12.434847], [4.41393, 1.444716, 20.64082], [1.467486, 4.35831, 4.244914], [1.489009, 4.350906, 12.475776], [1.569702, 4.400701, 20.909912], [4.41852, 4.312966, 3.903529], [4.439417, 4.299903, 12.190978], [4.510596, 4.261033, 20.456104], [5.665304, 5.625936, 6.229905], [5.695882, 5.592957, 14.528761], [3.188236, 3.029961, 6.217111], [3.186238, 3.036855, 14.516224], [3.289853, 3.101935, 22.795267], [0.004594, -0.038437, 0.01582], [0.012269, 5.827161, 8.303541], [0.028756, 5.807204, 16.610295], [2.933269, 2.906161, 8.303541], [2.937724, 2.895753, 16.606937], [0.003747, 5.817713, 4.158545], [0.018403, 5.819742, 12.455311], [0.037555, 5.835622, 20.767231], [2.917901, 2.913271, 4.161948], [2.939403, 2.898742, 12.455311], [2.968798, 2.881256, 20.753029], [2.934809, 5.81519, 2.109367], [2.957301, 5.794186, 10.397466], [2.977664, 5.77354, 18.718078], [0.008372, 2.814069, 2.138402], [0.046302, 2.853132, 10.42], [0.03966, 2.823943, 18.69621], [2.908521, 0.019247, 6.213687], [2.921506, 0.003297, 14.513157], [5.820283, 2.95617, 6.193314], [5.832505, 2.944351, 14.490623], [5.868185, 2.985944, 22.729742], [1.238936, 1.67442, 24.576127], [1.296647, 1.615169, 32.855247], [1.298415, 1.613548, 41.108859], [4.180612, 1.187891, 25.025817], [4.217647, 1.224217, 33.473854], [4.221493, 1.227908, 41.695792], [4.225536, 1.310186, 0.19574], [1.745759, 4.589814, 24.638177], [1.691833, 4.536169, 32.855247], [1.678171, 4.524367, 41.145735], [4.650496, 4.10159, 25.123269], [4.612833, 4.145217, 33.473854], [4.613719, 4.147052, 41.711246], [4.580912, 4.200936, 0.341188], [0.420797, -0.202665, 26.947624], [0.441756, 0.007001, 35.230513], [0.378482, 0.153745, 43.49913], [2.617363, 3.047602, 26.933327], [2.546724, 2.928001, 35.230513], [2.568428, 2.709924, 43.494008], [1.313514, 1.597266, 29.297219], [1.296647, 1.615169, 37.605779], [1.258752, 1.65457, 45.839606], [4.227751, 1.227001, 28.775402], [4.217647, 1.224217, 36.987173], [4.170796, 1.189688, 45.326164], [1.696896, 4.53062, 29.305835], [1.691833, 4.536169, 37.605779], [1.714363, 4.568434, 45.766913], [4.611578, 4.142281, 28.723518], [4.612833, 4.145217, 36.987173], [4.629097, 4.132026, 45.319955], [5.562684, 5.610487, 22.831352], [5.50288, 5.658612, 31.087708], [5.467724, 5.753385, 39.362438], [5.51468, 5.963346, 47.626598], [3.356506, 2.970413, 31.091016], [3.362756, 2.832385, 39.362438], [3.256845, 2.72529, 47.62961], [0.035699, 5.83791, 24.87081], [0.03374, 5.801193, 33.164551], [0.026896, 5.790264, 41.41385], [2.936029, 2.82282, 24.856217], [2.95474, 2.880193, 33.164551], [2.974497, 2.911817, 41.418273], [2.946596, 2.945044, 0.035156], [0.014897, 5.840097, 29.025209], [0.03374, 5.801193, 37.296476], [0.053553, 5.752667, 45.557646], [2.961316, 2.835598, 29.032529], [2.95474, 2.880193, 37.296476], [2.960263, 2.940629, 45.558549], [2.901326, 5.546292, 26.924896], [2.995043, 5.725074, 35.230513], [2.996552, 5.946233, 43.508352], [5.822763, 3.031914, 26.932246], [5.835437, 2.804074, 35.230513], [5.912602, 2.691674, 43.500974], [2.96524, -0.215546, 22.821667], [2.899092, -0.101152, 31.066883], [2.914437, 0.035312, 39.362438], [3.037252, 0.212189, 47.622065], [0.056477, 3.022896, 31.083579], [0.074043, 2.956312, 39.362438], [0.089522, 2.695761, 47.671678]]}}, "run_times": ["r²SCAN relaxation of a strained layer in the DFT code, 4 runs (20 atoms): 22 to 202 s each on 16 vCPUs (AMD EPYC, Intel Xeon).", "r²SCAN bands and permittivity of a strained layer in the DFT code, 2 runs (20 atoms): 64 to 107 s each on 16 vCPUs (AMD EPYC).", "r²SCAN, HSE06, dielectric-dependent hybrid and spin–orbit levels of a strained layer in the DFT code, 2 runs (20 atoms): 110 to 171 s each on 16 vCPUs (AMD EPYC).", "r²SCAN relaxation of the superlattice (120 atoms): 303 s on 16 vCPUs (AMD EPYC)."]}